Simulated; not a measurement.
{"film": "amorphous In–Ga–Zn oxide (In:Ga:Zn = 3:1:2)", "defect": "none", "method": "Plane-wave PAW DFT in VASP 6.6.1, with the potentials In_d, Ga_d_GW, Zn, O and H, at 450 eV, in a periodic amorphous cell of about 72 metal atoms, made self-consistent at the one k-point (¼, ¼, ¼). Each run begins with a rough one in PBEsol, which in a charged cell gives a BRMIX warning, as it starts from neutral atoms. Every run is a single point at a structure that r²SCAN relaxed in our DFT code, in a cell that a learned potential had quenched. The O K edge is the absorption of X-rays by one O's 1s electron, in the dipole approximation, as the mean of three polarisations. The cell is made self-consistent, without spin, with a whole 1s electron or half of one taken from that O and from the cell, in the meta-GGA r²SCAN or LAK. With that density held, the empty levels are found at four special k-points. A line's energy is its level, plus the cost in total energy of the whole hole in the same functional, plus one constant for each method, which puts crystalline ZnO's highest peak at 537.6 eV, the median of seven published spectra, which span 1.1 eV. Lines are Gaussians, 1 eV wide at half height, and there are no vibrations or excitations of a second electron. Everything is for 528 to 548 eV. The edge is where the cross-section first reaches 0.25 Mb, the mean energy is weighted by it, and a peak is a maximum that stands out by 3% of the highest. An initial-state shift is the depth of r²SCAN's 1s level with no hole, less the mean in the perfect cell. The O were drawn at random. In, Ga and Zn count as bonded to O within 2.65, 2.35 and 2.5 Å, and to H within 2.45, 2.2 and 2.25, and H to O within 1.3.", "film's_making": "The film is modelled by 7 cubic, periodic and stoichiometric cells of 168 atoms, with no surface and no hydrogen of their own. A learned potential cooled each from a melt, at 10 K/ps from 1,900 to 700 K, at no pressure. 1 more of this film's cells was dropped for beginning to crystallise. r²SCAN relaxed the cells to zero pressure, though a cube keeps a shear stress of about 1 GPa, and aged them: it put a vacancy (neutral, and +2) or a proton at each O, or a hydride beside each metal atom, relaxed, undid that and relaxed again, and kept any form that was over 0.04 eV lower with no O–O or metal–metal bond. A wider search can still find lower ones. A sputtered or ALD film isn't made so, and its structure may differ.", "known_errors": "At three sites in r²SCAN with a whole hole, a 3×3×3 mesh in place of the four k-points changed the cross-section by 1% on average, and moved the edge and peaks by at most 0.1 eV, though a faint peak can come or go. No larger cell was tried, and no second code has repeated a spectrum.", "lab_check": "Six measured peaks of crystalline β-Ga₂O₃, In₂O₃ and Mg(OH)₂ were compared with our nearest ones. On the scale that we had fixed beforehand, from the highest peaks of ZnO and MgO, r²SCAN's with a whole hole were 1.0 eV off on average, or 30% of the peaks' spacing, which misses our bar of 15%. That matched different peaks of MgO, so after seeing the spectra we set the scale here on ZnO alone. On it the miss is 0.5 eV (15%) with a whole hole in either functional, which is no fresh test. Half a hole does as well on the oxides, but gives no separate first peak in the hydroxide. The heights weren't checked, and we found no measured spectrum of a film like these or of a defect.", "series": "O K edges: perfect cells of amorphous In–Ga–Zn oxide (In:Ga:Zn = 3:1:2)", "cell": {"name": "cell 2", "atoms": "In36 Ga12 Zn24 O96", "side_Å": 12.87, "film's_density_g/cm³": 6.19}, "atoms": [{"O": "atom 149", "neighbours_(and_how_many_O_each_metal_has)": "Zn at 1.97 Å (4 O), Zn at 1.99 Å (5 O), Zn at 2.00 Å (4 O), Ga at 2.04 Å (5 O)", "initial-state_shift_in_r²SCAN_eV": -0.68, "cross-section_in_Mb_at_every_0.5_eV_from_528_eV": {"r²SCAN, whole hole": "0.00 0.00 0.00 0.00 0.01 0.03 0.06 0.11 0.18 0.30 0.44 0.58 0.83 1.03 0.97 0.73 0.70 0.87 0.97 0.89 0.87 0.88 0.85 0.86 0.79 0.68 0.53 0.39 0.33 0.33 0.36 0.37 0.37 0.38 0.37 0.39 0.40 0.41 0.40 0.37 0.35"}, "peaks_in_eV_(and_Mb)": {"r²SCAN, whole hole": "534.6 (1.05), 536.9 (0.97), 546.6 (0.41)", "r²SCAN, half a hole": "534.6 (0.94), 536.8 (1.03), 539.8 (1.11), 546.2 (0.49)", "LAK, whole hole": "534.6 (1.00), 536.8 (0.94), 538.3 (0.84), 546.5 (0.40)"}, "edge_eV": {"r²SCAN, whole hole": 532.31, "r²SCAN, half a hole": 532.12, "LAK, whole hole": 532.26}, "mean_energy_eV": {"r²SCAN, whole hole": 538.87, "r²SCAN, half a hole": 539.19, "LAK, whole hole": 538.84}}, {"O": "atom 145", "neighbours_(and_how_many_O_each_metal_has)": "Ga at 1.90 Å (5 O), In at 2.04 Å (5 O), In at 2.20 Å (6 O)", "initial-state_shift_in_r²SCAN_eV": -0.31, "cross-section_in_Mb_at_every_0.5_eV_from_528_eV": {"r²SCAN, whole hole": "0.00 0.00 0.00 0.00 0.01 0.03 0.10 0.22 0.35 0.48 0.64 0.70 0.76 0.74 0.70 0.76 0.82 0.91 1.06 1.08 0.99 0.85 0.67 0.51 0.41 0.39 0.45 0.45 0.36 0.28 0.28 0.31 0.30 0.27 0.26 0.26 0.27 0.27 0.27 0.29 0.28"}, "peaks_in_eV_(and_Mb)": {"r²SCAN, whole hole": "534.2 (0.77), 537.3 (1.09), 541.3 (0.46), 543.6 (0.31)", "r²SCAN, half a hole": "538.1 (1.33)", "LAK, whole hole": "534.1 (0.79), 537.2 (1.05), 541.3 (0.45)"}, "edge_eV": {"r²SCAN, whole hole": 531.6, "r²SCAN, half a hole": 531.52, "LAK, whole hole": 531.57}, "mean_energy_eV": {"r²SCAN, whole hole": 538.17, "r²SCAN, half a hole": 538.45, "LAK, whole hole": 538.11}}, {"O": "atom 146", "neighbours_(and_how_many_O_each_metal_has)": "Zn at 1.88 Å (4 O), Zn at 1.91 Å (4 O), In at 2.14 Å (6 O)", "initial-state_shift_in_r²SCAN_eV": -0.16, "cross-section_in_Mb_at_every_0.5_eV_from_528_eV": {"r²SCAN, whole hole": "0.00 0.00 0.00 0.00 0.01 0.04 0.10 0.24 0.41 0.56 0.72 0.91 1.10 1.08 0.95 0.78 0.68 0.67 0.64 0.53 0.48 0.46 0.46 0.52 0.57 0.57 0.53 0.45 0.43 0.41 0.35 0.32 0.34 0.35 0.36 0.40 0.43 0.43 0.43 0.40 0.38"}, "peaks_in_eV_(and_Mb)": {"r²SCAN, whole hole": "534.1 (1.11), 540.3 (0.57), 546.2 (0.44)", "r²SCAN, half a hole": "534.3 (1.19), 536.4 (0.95), 540.2 (0.75), 546.5 (0.49)", "LAK, whole hole": "534.1 (1.08), 540.5 (0.56), 546.1 (0.43)"}, "edge_eV": {"r²SCAN, whole hole": 531.54, "r²SCAN, half a hole": 531.36, "LAK, whole hole": 531.47}, "mean_energy_eV": {"r²SCAN, whole hole": 538.49, "r²SCAN, half a hole": 538.6, "LAK, whole hole": 538.43}}, {"O": "atom 111", "neighbours_(and_how_many_O_each_metal_has)": "Zn at 2.00 Å (4 O), In at 2.15 Å (5 O), In at 2.19 Å (5 O), In at 2.20 Å (6 O)", "initial-state_shift_in_r²SCAN_eV": 0.5, "cross-section_in_Mb_at_every_0.5_eV_from_528_eV": {"r²SCAN, whole hole": "0.00 0.00 0.00 0.00 0.00 0.01 0.03 0.11 0.28 0.53 0.83 1.17 1.33 1.22 0.95 0.65 0.51 0.50 0.54 0.63 0.69 0.64 0.59 0.56 0.54 0.52 0.49 0.47 0.45 0.43 0.40 0.35 0.31 0.30 0.29 0.28 0.30 0.33 0.36 0.37 0.36"}, "peaks_in_eV_(and_Mb)": {"r²SCAN, whole hole": "534.0 (1.33), 538.0 (0.69)", "r²SCAN, half a hole": "534.2 (1.37), 537.8 (0.78)", "LAK, whole hole": "534.0 (1.33), 537.9 (0.65)"}, "edge_eV": {"r²SCAN, whole hole": 531.93, "r²SCAN, half a hole": 531.72, "LAK, whole hole": 531.88}, "mean_energy_eV": {"r²SCAN, whole hole": 538.29, "r²SCAN, half a hole": 538.42, "LAK, whole hole": 538.26}}, {"O": "atom 89", "neighbours_(and_how_many_O_each_metal_has)": "Zn at 1.98 Å (4 O), In at 2.13 Å (6 O), In at 2.19 Å (6 O), In at 2.23 Å (5 O)", "initial-state_shift_in_r²SCAN_eV": -0.54, "cross-section_in_Mb_at_every_0.5_eV_from_528_eV": {"r²SCAN, whole hole": "0.00 0.00 0.00 0.00 0.01 0.03 0.07 0.14 0.23 0.39 0.63 0.81 0.78 0.74 0.87 0.92 0.86 0.86 0.89 0.86 0.85 0.86 0.90 0.88 0.70 0.51 0.42 0.38 0.35 0.32 0.30 0.28 0.26 0.23 0.21 0.21 0.23 0.25 0.27 0.29 0.30"}, "peaks_in_eV_(and_Mb)": {"r²SCAN, whole hole": "533.6 (0.82), 535.4 (0.92), 537.0 (0.89), 539.2 (0.91)", "r²SCAN, half a hole": "539.2 (1.17)", "LAK, whole hole": "533.7 (0.81), 535.3 (0.92), 536.9 (0.86), 539.1 (0.85)"}, "edge_eV": {"r²SCAN, whole hole": 532.1, "r²SCAN, half a hole": 531.99, "LAK, whole hole": 532.13}, "mean_energy_eV": {"r²SCAN, whole hole": 538.21, "r²SCAN, half a hole": 538.5, "LAK, whole hole": 538.2}}, {"O": "atom 161", "neighbours_(and_how_many_O_each_metal_has)": "Zn at 1.98 Å (4 O), In at 2.14 Å (6 O), In at 2.23 Å (6 O), In at 2.24 Å (6 O)", "initial-state_shift_in_r²SCAN_eV": 0.06, "cross-section_in_Mb_at_every_0.5_eV_from_528_eV": {"r²SCAN, whole hole": "0.00 0.00 0.00 0.00 0.00 0.01 0.06 0.17 0.36 0.68 0.99 1.03 0.97 0.90 0.72 0.59 0.64 0.73 0.72 0.66 0.66 0.64 0.58 0.58 0.64 0.62 0.56 0.46 0.37 0.35 0.35 0.33 0.30 0.33 0.36 0.36 0.36 0.36 0.36 0.35 0.31"}, "peaks_in_eV_(and_Mb)": {"r²SCAN, whole hole": "533.3 (1.04), 536.7 (0.74), 540.1 (0.64), 546.9 (0.36)", "r²SCAN, half a hole": "533.3 (0.99), 534.5 (0.99), 536.5 (0.86), 537.9 (0.85), 540.5 (0.84), 545.8 (0.43)", "LAK, whole hole": "533.3 (1.02), 536.7 (0.72), 540.2 (0.62), 545.3 (0.36)"}, "edge_eV": {"r²SCAN, whole hole": 531.75, "r²SCAN, half a hole": 531.58, "LAK, whole hole": 531.71}, "mean_energy_eV": {"r²SCAN, whole hole": 538.37, "r²SCAN, half a hole": 538.5, "LAK, whole hole": 538.34}}, {"O": "atom 73", "neighbours_(and_how_many_O_each_metal_has)": "Ga at 1.86 Å (5 O), Zn at 1.94 Å (4 O), Ga at 2.00 Å (5 O), Zn at 2.08 Å (4 O)", "initial-state_shift_in_r²SCAN_eV": 0.42, "cross-section_in_Mb_at_every_0.5_eV_from_528_eV": {"r²SCAN, whole hole": "0.00 0.00 0.00 0.00 0.00 0.00 0.01 0.03 0.07 0.15 0.27 0.50 0.86 1.16 1.25 1.14 1.02 0.94 0.87 0.77 0.62 0.57 0.63 0.72 0.74 0.65 0.57 0.50 0.45 0.45 0.44 0.41 0.38 0.38 0.44 0.49 0.48 0.44 0.37 0.31 0.29"}, "peaks_in_eV_(and_Mb)": {"r²SCAN, whole hole": "534.9 (1.25), 539.8 (0.74), 545.6 (0.49)", "r²SCAN, half a hole": "535.0 (1.20), 539.8 (0.90), 545.8 (0.56)", "LAK, whole hole": "534.8 (1.21), 539.8 (0.72), 545.6 (0.49)"}, "edge_eV": {"r²SCAN, whole hole": 532.91, "r²SCAN, half a hole": 533.14, "LAK, whole hole": 532.84}, "mean_energy_eV": {"r²SCAN, whole hole": 539.03, "r²SCAN, half a hole": 539.39, "LAK, whole hole": 538.98}}, {"O": "atom 117", "neighbours_(and_how_many_O_each_metal_has)": "Zn at 2.02 Å (4 O), Ga at 2.10 Å (5 O), In at 2.22 Å (6 O), In at 2.24 Å (6 O)", "initial-state_shift_in_r²SCAN_eV": -0.02, "cross-section_in_Mb_at_every_0.5_eV_from_528_eV": {"r²SCAN, whole hole": "0.00 0.00 0.00 0.00 0.01 0.03 0.07 0.16 0.31 0.54 0.87 1.06 0.94 0.84 0.79 0.77 0.75 0.79 0.85 0.84 0.74 0.66 0.62 0.61 0.65 0.69 0.64 0.51 0.41 0.35 0.33 0.29 0.25 0.25 0.26 0.25 0.23 0.24 0.27 0.30 0.30"}, "peaks_in_eV_(and_Mb)": {"r²SCAN, whole hole": "533.5 (1.06), 537.2 (0.86), 540.5 (0.69)", "r²SCAN, half a hole": "533.3 (1.00), 537.1 (1.04), 540.4 (0.91)", "LAK, whole hole": "533.4 (1.01), 537.1 (0.82), 540.6 (0.67)"}, "edge_eV": {"r²SCAN, whole hole": 531.83, "r²SCAN, half a hole": 531.71, "LAK, whole hole": 531.82}, "mean_energy_eV": {"r²SCAN, whole hole": 538.11, "r²SCAN, half a hole": 538.32, "LAK, whole hole": 538.1}}], "mean_spectrum_of_those_atoms": {"cross-section_in_Mb_at_every_0.5_eV_from_528_eV": {"r²SCAN, whole hole": "0.00 0.00 0.00 0.00 0.01 0.02 0.06 0.15 0.27 0.45 0.67 0.85 0.95 0.96 0.90 0.79 0.75 0.78 0.82 0.78 0.74 0.69 0.66 0.65 0.63 0.58 0.52 0.45 0.39 0.37 0.35 0.33 0.31 0.31 0.32 0.33 0.34 0.34 0.34 0.33 0.32", "r²SCAN, half a hole": "0.00 0.00 0.00 0.01 0.02 0.05 0.11 0.19 0.30 0.46 0.63 0.77 0.90 0.99 0.95 0.86 0.86 0.93 0.95 0.94 0.91 0.87 0.84 0.84 0.83 0.78 0.69 0.58 0.52 0.48 0.44 0.40 0.38 0.37 0.38 0.39 0.40 0.40 0.39 0.37 0.36", "LAK, whole hole": "0.00 0.00 0.00 0.00 0.01 0.03 0.07 0.16 0.28 0.46 0.68 0.85 0.95 0.95 0.87 0.77 0.73 0.77 0.79 0.74 0.70 0.66 0.63 0.62 0.60 0.56 0.51 0.44 0.39 0.36 0.34 0.33 0.31 0.31 0.32 0.33 0.34 0.34 0.33 0.33 0.32"}, "peaks_in_eV_(and_Mb)": {"r²SCAN, whole hole": "534.3 (0.97), 537.0 (0.82)", "r²SCAN, half a hole": "534.6 (0.99), 536.9 (0.96), 546.4 (0.40)", "LAK, whole hole": "534.2 (0.96), 536.9 (0.79)"}, "edge_eV": {"r²SCAN, whole hole": 531.92, "r²SCAN, half a hole": 531.8, "LAK, whole hole": 531.89}, "mean_energy_eV": {"r²SCAN, whole hole": 538.45, "r²SCAN, half a hole": 538.68, "LAK, whole hole": 538.42}}, "run_times": ["r²SCAN ground state, with core levels and field gradients, in VASP (168 atoms): 549 s on 16 vCPUs (AMD EPYC).", "r²SCAN single point with a core hole, and its absorption at that density, in VASP, 8 runs (168 atoms): 1,576 to 2,507 s each on 16 vCPUs (AMD EPYC, Intel Xeon).", "r²SCAN single point with half a core hole, and its absorption at that density, in VASP, 8 runs (168 atoms): 1,644 to 2,496 s each on 16 vCPUs (AMD EPYC, Intel Xeon).", "LAK single point with a core hole, and its absorption at that density, in VASP, 8 runs (168 atoms): 1,624 to 3,045 s each on 16 vCPUs (AMD EPYC, Intel Xeon).", "LAK ground state, with core levels and field gradients, in VASP (168 atoms): 531 s on 16 vCPUs (AMD EPYC)."]}